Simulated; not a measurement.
{"formula": "BaW2TeO9", "space_group": "P2_1", "property": "quasiparticle band gap", "method": {"name": "G₀W₀ from r²SCAN, without phonons or spin–orbit coupling, but for the values that name the coupling", "program": "dft", "known_error": "In our tests on 47 oxides of early transition metals, G₀W₀ from r²SCAN was nearly always too wide: by 0.3 eV on average against ten band gaps, and by 1.2 against 37 edges of absorption. With Ti, V or Cr that is probably partly because our basis is incomplete."}, "notes": ["For the gap with spin–orbit coupling, each band edge is moved as the coupling moves it in r²SCAN.", "Excitons absorb light below this gap: by some tens of meV in a covalent semiconductor, by up to several tenths of an eV in an oxide, and by 1 to 4 eV where molecular ions or separate groups, such as NO₂⁻ or VO₄³⁻, hold them.", "The DFT code gives the quasiparticle levels, and our own scripts extrapolate them in plane waves and k-points and interpolate them onto a denser mesh of k-points.", "Coordinates of k are in the reciprocal axes of the conventional cell.", "The remaining notes are on the crystal's structure and ground state.", "A real form can lie above another if it is made at high pressure or temperature. DFT can also misrank two forms, as r²SCAN puts rutile above anatase, and hcp Co above bcc."], "caution": "The crystal's structure or ground state is in some doubt; see the notes after the results.", "structure": {"cell": {"a": 5.518, "b": 7.471, "c": 8.914, "beta": 90.38}, "sites": [["Ba", "2a", 0.2339, 0, 0.4372], ["W", "2a", 0.2797, 0.5201, 0.2638], ["W", "2a", 0.2777, 0.6985, 0.8243], ["Te", "2a", 0.1231, 0.2588, 0.9134], ["O", "2a", 0.0117, 0.144, 0.7037], ["O", "2a", 0.0399, 0.4813, 0.8289], ["O", "2a", 0.0494, 0.3413, 0.1254], ["O", "2a", 0.2074, 0.6779, 0.0564], ["O", "2a", 0.2123, 0.7195, 0.6314], ["O", "2a", 0.2692, 0.3719, 0.416], ["O", "2a", 0.4668, 0.9047, 0.8562], ["O", "2a", 0.4826, 0.0463, 0.1712], ["O", "2a", 0.478, 0.6844, 0.3334]], "relaxed_in": "r²SCAN", "starting_structure": "a measured one from the Crystallography Open Database"}, "values": {"band_gap_eV": 5.27, "gap_type": "indirect", "valence_top_at": "near k = (0.31, 0, 0)", "conduction_bottom_at": "zone-boundary point k = (0.5, 0.5, −0.5)", "least_direct_gap_eV": 5.4, "least_direct_gap_at": "zone-boundary point k = (0, 0, 0.5)", "numerical_error_eV": 0.06, "quasiparticle_weight_at_valence_top": 0.77, "quasiparticle_weight_at_conduction_bottom": 0.8, "gap_between_the_same_states_in_r²SCAN_eV": 3.68, "gap_between_the_same_states_with_bare_exchange_eV": 12.8, "band_gap_with_spin_orbit_eV": 5.2, "least_direct_gap_with_spin_orbit_eV": 5.33}, "ground_state": {"method": "r²SCAN", "program": "dft", "energy_above_hull_meV_per_atom": 8, "band_gap_eV": 3.68, "band_gap_with_spin_orbit_eV": 3.6, "magnetic_order": "none"}, "notes_on_the_results": {"notes": ["On 16 k-points, with the screening and the empty bands cut off at 100 eV, G₀W₀'s gap is an unconverged 5.08 eV. Extrapolating the mesh, from 8 and 16 points, changes that by +0.01 eV. Extrapolating the basis, by runs with harder PAW files and cutoffs of up to 260 eV on a coarser mesh, and by a remainder that is fitted to higher cutoffs in small cells, changes it by +0.19 eV. The numerical error is about ±0.06 eV, mostly from the basis.", "The remaining notes are on the crystal's structure and ground state.", "The crystal lies 8 meV per atom above another structure of this formula, in space group Pnma."]}, "run_times": {"this_property": ["G₀W₀@r²SCAN quasiparticle energies with their ground state, 3 runs (26 atoms): from 34 s (8 k-points, 942 bands, 100 eV screening cutoff) to 1.8 min (16 k-points, 942 bands, 100 eV screening cutoff) on 16 vCPUs (AMD EPYC), summing to 3.2 min.", "G₀W₀@r²SCAN quasiparticle energies with their ground state, 2 runs (26 atoms, 2 k-points): 26 s (942 bands, 100 eV screening cutoff) and 72 s (1,034 bands, 105 eV screening cutoff) on 4 vCPUs (AMD EPYC).", "G₀W₀@r²SCAN quasiparticle energies with their ground state (26 atoms, 2 k-points, 3,634 bands, 260 eV screening cutoff): 68 s on 60 vCPUs (Intel Xeon).", "r²SCAN single point with band energies, 2 runs (26 atoms, 24 k-points): 17 s (bands at 2 k-points) and 22 s (bands at 4 k-points) on 4 vCPUs (AMD EPYC).", "r²SCAN+SOC single point with band energies (26 atoms, 24 k-points, with a search for the band edges over many further k-points): 33 s on 16 vCPUs (AMD EPYC).", "Together these used 2.3 vCPU-hours."]}}